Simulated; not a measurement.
{"formula": "Cu", "space_group": "Fm-3m", "property": "dilute substitutional solute", "of": {"solute": "S"}, "method": {"name": "r²SCAN supercell, relaxed in a fixed cell and corrected for its strain", "program": "dft", "known_error": "In pure non-magnetic metals, plain r²SCAN missed 22 measured heats of solution by 0.13 eV on average and up to 0.5, 32 changes of volume by 0.6 Å³ and up to 3.8, with transition metals' the worst, and 18 bindings with a vacancy by 0.07 eV and up to 0.2, and all three heats at saturation were 0.3 to 0.7 eV too high."}, "notes": ["One atom of S took the place of one of Cu in a supercell of 64 atoms that repeats every 10.1 Å, and the atoms were relaxed in the fixed cell.", "No site between the atoms was calculated. Each relaxation kept its starting symmetry, so a lower form with less would have been missed. Zero-point motion and the entropy of vibrations are left out."], "caution": "The crystal's structure or ground state is in some doubt; see the notes after the results.", "structure": {"cell": {"a": 3.577}, "sites": [["Cu", "4a", 0, 0, 0]], "relaxed_in": "r²SCAN", "starting_structure": "a measured one from the Crystallography Open Database"}, "values": {"replaces": "Cu", "heat_of_solution_from_its_element_eV": 0.68, "heat_of_solution_at_saturation_eV": 1.35, "change_of_volume_Å3_per_solute_atom": 3.8, "strongest_binding_with_a_neighbouring_vacancy_eV": 0.4}, "ground_state": {"method": "r²SCAN", "program": "dft", "energy_above_hull_meV_per_atom": 0, "magnetic_order": "none"}, "notes_on_the_results": {"notes": ["Its heat of solution is 0.68 eV, counted from orthorhombic S₈ (space group Fddd). At saturation the heat is 1.35 eV, with a chemical potential, counted from the element at 0 K, of −0.67 eV for S, in equilibrium with solid Cu₃S₂ (structure by analogy). That heat depends on how stable solid Cu₃S₂ really is, for which only a predicted structure was used. The higher that is, the less dissolves.", "Relaxing moves the nearest atoms: 12 Cu by 0.03 Å outwards on average. By the cell's stress and the host's bulk modulus, each atom of S would swell the crystal by 3.8 Å³, or 33% of a mean atom's volume. No moment was put on the solute.", "Its binding energy with a vacancy of Cu at 2.53 Å is 0.40 eV, so they attract. There the S moves 0.28 Å towards the empty site. That is counted from the solute and the vacancy in cells of their own, with every cell corrected for its strain.", "The remaining notes are on the crystal's structure and ground state.", "Only estimates put some other structures of this formula higher, so one may still be lower. They rest partly on a stored DFT result in the DFT code's r²SCAN+rVV10, shifted by a fit to the scale of the DFT code's r²SCAN, and partly on structures that a learned potential relaxed, and DFT didn't."]}, "run_times": {"this_property": ["Choice of a supercell: 6 s on 16 vCPUs (AMD EPYC).", "r²SCAN single point, 3 runs (1 atom, 24×24×24 k-mesh): 4 to 5 s each on 4 vCPUs (AMD EPYC), summing to 14 s.", "r²SCAN single point, 6 runs: from 31 s (64 atoms, 3×3×3 k-mesh, spin-polarised) to 4.4 min (63 atoms, 6×6×6 k-mesh) on 16 vCPUs (AMD EPYC), summing to 8.9 min.", "r²SCAN relaxation in a fixed cell, 6 runs (3×3×3 k-mesh): from 21 s (64 atoms, 4 steps) to 1.7 min (63 atoms, 5 steps) on 16 vCPUs (AMD EPYC), summing to 4.2 min.", "Together these used 3.5 vCPU-hours.", "Its runs, timed or not, include those on the perfect crystal, but not any shared ones behind its elements' energies and its competing phases."]}}